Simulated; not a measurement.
{"formula": "KAl3(SO4)2(OH)6", "space_group": "R-3m", "property": "the elastic constants, and the bulk, shear and Young's moduli", "method": {"name": "small strains, starting from the crystal as relaxed in r²SCAN", "program": "VASP 6.6.1", "run_in": "r²SCAN", "as_run": ["VASP strained the relaxed crystal, in r²SCAN."], "by_quantity": ["bulk modulus: r²SCAN, Hill's mean"], "in_general": "The cell is strained slightly along each independent direction, its atoms are relaxed, and the elastic constants are read from the stresses, in the ground state's own method and magnetic order. The moduli are Hill's means for a dense polycrystal at 0 K. They say how a perfect crystal gives at first, and nothing of when it yields or breaks. Our DFT code, VASP or ABINIT gives the forces and stresses, and our own scripts fit the constants to them. Outside our DFT code they also relax the atoms, and they correct VASP's stress for its cutoff."}, "notes": ["VASP strained the relaxed crystal, in r²SCAN."], "values": {"bulk_modulus_in_GPa": 65, "shear_modulus_in_GPa": 53, "Young's_modulus_in_GPa": 125}, "structure": {"cell": {"a": 6.988, "c": 17.221}, "sites": [["K", "3a", 0, 0, 0], ["Al", "9d", 0.5, 0, 0.5], ["H", "18h", 0.1372, 0.8628, 0.5539], ["S", "6c", 0, 0, 0.3035], ["O", "6c", 0, 0, 0.388], ["O", "18h", 0.1152, 0.8848, 0.726], ["O", "18h", 0.1261, 0.8739, 0.1402]], "relaxed_in": "r²SCAN", "starting_structure": "a measured one from the Crystallography Open Database"}, "notes_on_the_results": {"notes": ["Elastic constants in GPa (atoms relaxed under strains of about 1%, x along a and y in the plane of a and b): C₁₁ = 194, C₁₂ = 49.2, C₁₃ = 25.9, C₃₃ = 71.2, C₄₄ = 44.8, C₁₄ = 4.5.", "A polycrystal, by Hill's mean: bulk modulus 65.1 GPa, shear modulus 53.2 GPa, Young's modulus 125 GPa, Poisson's ratio 0.18."]}, "run_times": {"this_calculation": ["The learned potential PET-OMat, finite-difference Hessian to precondition DFT's relaxation, 5 runs (26 atoms): 11 to 12 s each on 4 vCPUs (AMD EPYC), summing to 59 s.", "VASP, r²SCAN relaxation in a fixed cell for the elastic constants, 5 runs (26 atoms, 108 k-points): from 3.6 min (2 steps) to 24 min (6 steps) on 16 vCPUs, summing to 76 min.", "Together these used 20 vCPU-hours."]}}